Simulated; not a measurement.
{"formula": "MgZnV2O6", "space_group": "Cm", "property": "Bader charges", "method": {"name": "r²SCAN+U (U = 1 eV on V), with Bader's analysis of the density", "program": "our DFT code", "known_error": "In our tests on over 100 crystals, our DFT code's and VASP's mean charges of an element differed by 0.01 e in the median, and by about 0.3 e at most, in perchlorates, where our DFT code's match a calculation with all the electrons."}, "notes": ["Sites are numbered by element in the order of the structure's list, and are given only where an element's atoms differ by 0.05 e or more.", "A Bader charge is not an oxidation state: in a salt it's usually smaller, and in an alloy it also counts how the atoms share the space.", "Our own script averages the atoms' charges, and gives any maximum of the density on a bond between two like atoms of a non-metal or metalloid to those atoms.", "The remaining notes are on the crystal's structure and ground state.", "r²SCAN+U can choose the wrong magnetic order, or give one to a crystal that really has none.", "A U can give moments to a compound with one d electron that really has none, as it does the metal SrVO₃, and VO₂, whose ions really pair."], "caution": "The crystal's structure or ground state is in some doubt; see the notes after the results.", "values": {"mean_charges_e": {"Mg": 1.77, "Zn": 1.37, "V": 2.13, "O": -1.24}, "charges_of_unlike_sites_e": {"O1": -1.15, "O2": -1.1, "O3": -1.41, "O4": -1.24, "O5": -1.23, "O6": -1.29}, "mean_basin_volumes_Å3": {"Mg": 5.0, "Zn": 10.6, "V": 8.0, "O": 16.1}}, "structure": {"cell": {"a": 10.297, "b": 3.754, "c": 6.925, "beta": 78.47}, "sites": [["Mg", "2a", 0, 0, 0], ["Zn", "2a", 0.2764, 0, 0.2354], ["V", "2a", 0.347, 0, 0.7743], ["V", "2a", 0.9417, 0, 0.4388], ["O", "2a", 0.0836, 0, 0.2645], ["O", "2a", 0.1847, 0, 0.8449], ["O", "2a", 0.4297, 0, 0.9944], ["O", "2a", 0.4027, 0, 0.4931], ["O", "2a", 0.8164, 0, 0.2846], ["O", "2a", 0.9097, 0, 0.7279]], "relaxed_in": "r²SCAN+U (U = 1 eV on V)", "starting_structure": "a calculated one from the Materials Project"}, "ground_state": {"method": "r²SCAN+U", "program": "our DFT code", "energy_above_hull_meV_per_atom": 59, "magnetic_order": "ferromagnetic", "kind_of_order_is_decided_in_this_method": false}, "notes_on_the_results": {"notes": ["The basins leave out 2% of the cell, where the density is under 0.001 electrons per bohr³.", "The remaining notes are on the crystal's structure and ground state.", "The crystal's relaxation moved far from the starting structure.", "Learned potentials relaxed some other structures of this formula and put them higher, and DFT didn't calculate them, so one may still be lower.", "The magnetic order is undecided, since the lowest states are too close to rank with confidence."]}, "run_times": {"this_property": ["Our DFT code, r²SCAN+U single point with Bader charges (10 atoms, 300 k-points, spin-polarised): 38 s on 16 vCPUs (Intel Xeon)."]}}